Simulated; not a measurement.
{"formula": "K2Np2HfSe6", "space_group": "C2/m", "property": "refractive index and optical absorption", "method": {"name": "r²SCAN+rVV10 by independent particles, moved to HSE06's gap, without excitons, local fields, phonons or spin–orbit coupling", "program": "dft", "known_error": "We have no test on magnets, and in our tests on 54 other crystals with direct gaps over 1.2 eV, it missed the refractive index measured below the gap by 3% on average."}, "notes": ["Spin–orbit coupling, which is left out, splits a partly filled f shell, and may change the gap and this spectrum markedly.", "The onsets share the error of HSE06's gap. We have no test on such magnets, and in our tests on four magnetic dioxides of actinides HSE06 missed the measured gap by 0.3 eV on average.", "Coordinates of k are in the reciprocal axes of the conventional cell.", "The remaining notes are on the crystal's structure and ground state.", "A partly filled 5f shell has several states in r²SCAN, and a calculation can end in one that is up to 0.1 eV per atom above the lowest, with another gap and another ranking of the magnetic orders.", "The ground state's moments on neptunium are the spins alone, without the orbital moments that spin–orbit coupling brings. The real moments on neptunium, and their order, may be quite different, or they may vanish.", "r²SCAN puts the filled 5f levels of neptunium too high and the empty ones too low, so the real gap may be much wider than r²SCAN's.", "With spin–orbit coupling a gap in r²SCAN+rVV10 is usually too narrow, so it needn't be nearer the real one than the gap without.", "r²SCAN+rVV10 can choose the wrong magnetic order, or give one to a crystal that really has none."], "caution": "The crystal's structure or ground state is in some doubt; see the notes after the results.", "values": {"refractive_index_at_long_wavelengths": 2.59, "electronic_permittivity": 6.7, "refractive_index_at_589_nm": 2.81, "refractive_index_at_589_nm_by_polarisation": {"perpendicular to the ab plane": 2.34, "along b": 3.08, "along a": 3.1}, "birefringence_at_long_wavelengths": 0.572, "birefringence_at_589_nm": 0.756, "abbe_number": null, "onset_of_direct_absorption_at_1_per_μm_eV": 1.67, "onset_above_band_gap_eV": 0.47, "onset_of_direct_absorption_at_10_per_μm_eV": 1.78, "direct_absorption_at_589_nm_per_μm": 22, "efficiency_of_an_ideal_solar_cell_0.5_μm_thick_by_direct_absorption_percent": 19.1}, "structure": {"cell": {"a": 7.201, "b": 12.31, "c": 8.02, "beta": 107.92}, "sites": [["K", "4g", 0, 0.1726, 0], ["Np", "4h", 0, 0.3337, 0.5], ["Hf", "2c", 0, 0, 0.5], ["Se", "4i", 0.2371, 0, 0.2972], ["Se", "8j", 0.226, 0.1546, 0.704]], "relaxed_in": "r²SCAN+rVV10", "starting_structure": "a calculated one from the Alexandria database"}, "ground_state": {"method": "r²SCAN+rVV10", "program": "dft", "energy_above_hull_meV_per_atom": 21, "magnetic_order": "ferromagnetic"}, "notes_on_the_results": {"notes": ["Every transition is moved up by 0.82 eV, which makes the least direct gap 1.65 eV, as in HSE06. The band gap in HSE06 is 1.20 eV, and without phonons nothing is absorbed between the two.", "The transition across r²SCAN+rVV10's least direct gap, at the zone-boundary point k = (0, 1, 0), is allowed: its Kane energy 2|p|²/m is 1.04 eV, as a mean over polarisations.", "Some polarisation reaches 1 per μm at 1.65 eV, and at 2.25 eV all of them do, a spread of 0.60 eV. The first polarisation lies along b and the last perpendicular to the ab plane, 90° apart.", "Up to 9 eV, the mean ε₂, smoothed by 0.1 eV, has peaks of 5.9 at 2.0 eV, 7.4 at 4.1 eV, 5.7 at 5.1 eV and 6.6 at 7.9 eV.", "Light of 589 nm lies above the direct gap, so the index there is the real part of a complex one, which we haven't tested and which can change fast with the wavelength. The mean index doesn't rise from 656 nm to 486, where it is 3.16 and 1.93, so it has no Abbe number.", "Sunlight (AM1.5G) offers 40.2 mA/cm² above the band gap of 1.20 eV, of which a film 500 nm thick on a mirror, with no reflection at its front, absorbs 23.4 by direct transitions. With only the radiative loss of a perfect absorber with that gap, a film's efficiency would be 19.1%. With so indirect a gap a real film also absorbs with a phonon's help, as silicon does, and could be far more efficient.", "In a magnet one shift for all transitions is crude, and those within an ion's own shell, which colour many such crystals, are missing. With Np, spin–orbit coupling could lower the edge by anything from almost nothing to about 1.2 eV, and no value from this spectrum is corrected for that. If p, d or f levels of Np form a band edge, spin–orbit coupling mixes them, which can shrink the spread between polarisations. r²SCAN+rVV10 misplaces the f levels of Np, so the transitions from or to them are unreliable.", "The remaining notes are on the crystal's structure and ground state.", "The gap depends on the magnetic order: on the k-points of the final runs in r²SCAN+rVV10, an order with opposed spins at +1.4 meV per Np has a gap about 0.4 eV wider than the given order's."]}, "run_times": {"this_property": ["HSE06 single point with band energies, 2 runs (11 atoms, 3×3×3 k-mesh, bands at 9 k-points, spin-polarised): 7.0 to 19 min each on 16 vCPUs (Intel Xeon).", "PBEsol+U single point, 2 runs (11 atoms, 8 k-points, spin-polarised): 22 s to 2.6 min each on 4 vCPUs (Intel Xeon).", "PBEsol+U search for the lowest filling of the orbitals (11 atoms, 8 k-points, spin-polarised, light settings): 37 s on 4 vCPUs (Intel Xeon).", "r²SCAN+rVV10 single point with independent-particle optics, 2 runs (11 atoms, 180 k-points, spin-polarised): 3.2 min (1 k-point for the optics, 47 empty bands) and 22 min (89 empty bands, k·p interpolation between the k-points) on 16 vCPUs (Intel Xeon).", "Together these used 14 vCPU-hours."]}}